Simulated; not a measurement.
{"formula": "Hf3MnB7", "space_group": "Cmcm", "property": "magnetic ground state among collinear orders", "method": {"name": "r²SCAN", "program": "dft", "known_error": "On metals of V to Ni other than oxides and halides in our tests, it told rightly whether a magnet has a net moment or is an antiferromagnet in 82 of 96, made strong magnets' net moments 14% too large on average, and gave moments to 13 of 22 that have no magnetic order. Its competing phases and elements may have used any of our builds. Put on one zero, their energies agreed within 0.13 meV per atom in nine of ten, but about one magnetic run in fifty ended in another state."}, "notes": ["The moments are spins alone, and a site's is that within a sphere whose radius is about 0.4 of its atom's shortest bond.", "The values with spin–orbit coupling rest on a further run, with no atom moved and the spins started along c. All the others leave it out.", "The polarisation is averaged over about 0.1 eV.", "Moments that are too large can reverse the polarisation's sign, as they do in iron.", "In our tests r²SCAN made most magnetic metals' net moments too large, a few by over half. A weak moment can be several times too large, and even a large one may not be real."], "caution": "Some of these results are doubtful; see the notes after them.", "structure": {"cell": {"a": 3.234, "b": 14.756, "c": 8.964}, "sites": [["Hf", "4c", 0, 0.2474, 0.25], ["Hf", "8f", 0, 0.1068, 0.5551], ["Mn", "4c", 0, 0.0488, 0.25], ["B", "4c", 0, 0.4417, 0.25], ["B", "8f", 0, 0.2733, 0.5326], ["B", "8f", 0, 0.3677, 0.6514], ["B", "8f", 0, 0.4835, 0.5931]], "relaxed_in": "r²SCAN", "starting_structure": "a calculated one from the Alexandria database"}, "values": {"magnetic_order": "ferromagnetic", "kind_of_order_is_decided_in_this_method": false, "net_moment_μB_per_formula_unit": 1.68, "magnetisation_T": 0.18, "site_moments_μB": {"Mn": 1.7}, "spin_polarisation_at_fermi_level_percent": 20, "with_spin_orbit": {"sizes_of_spin_moments_μB": {"Mn": 1.67}, "net_spin_moment_μB_per_formula_unit": 1.63}, "without_it_on_the_same_k_points": {"sizes_of_spin_moments_μB": {"Mn": 1.68}, "net_spin_moment_μB_per_formula_unit": 1.64}, "list_of_orders": [{"order": "parallel spins", "energy_meV_per_magnetic_atom": 0}, {"order": "spins opposed in none of the Mn–Mn pairs at 3.23 Å, none at 4.71 Å and all at 7.55 Å", "energy_meV_per_magnetic_atom": 4.5}, {"order": "spins opposed in none of the Mn–Mn pairs at 3.23 Å, half at 4.71 Å and all at 7.55 Å", "energy_meV_per_magnetic_atom": 37}, {"order": "spins opposed in none of the Mn–Mn pairs at 3.23 Å, half at 4.71 Å and none at 7.55 Å", "energy_meV_per_magnetic_atom": 38}, {"order": "spins opposed in all of the Mn–Mn pairs at 3.23 Å, all at 4.71 Å and half at 7.55 Å (0.9 μB on Mn)", "energy_meV_per_magnetic_atom": 60}]}, "ground_state": {"method": "r²SCAN", "program": "dft", "energy_above_hull_meV_per_atom": 83}, "notes_on_the_results": {"notes": ["By their coarse meshes of k-points, the list's energies can be several meV off.", "The magnetic order is undecided, since the lowest states are too close to rank with confidence. The values are for one of them.", "This is the lowest state found from 16 collinear starts. The list's distances and energies, per Mn, are from rougher runs with fewer k-points, on the structure relaxed from parallel spins. The list leaves out further states, from +61 up."]}}